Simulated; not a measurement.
{"formula": "LaBN2", "space_group": "R-3c", "property": "orbital make-up of the electronic states", "method": {"name": "r²SCAN, with Löwdin's projections of the states", "program": "our DFT code", "known_error": "In our tests on 61 crystals, our DFT code and VASP agreed within 0.05 eV on a centre and 1 point on a share nine times in ten, but another choice of orbitals often changes a share by 10 to 60% of itself, and typically moves a centre by 0.1 eV, or by 0.3 for an early metal's d and 0.7 for a metal's p."}, "notes": ["Our DFT code projects the states on free atoms' orbitals, made orthogonal by Löwdin's method, and our own script averages over energy, so counts and shares are approximate.", "A shell's centre is the mean energy of the middle 80% of its filled states, over all its element's atoms, and its marks are the means around their 10% and 90% points. Its count includes its share of the bonds, so a formally empty shell has one too.", "What a shell has below the lowest energy that is counted, as in the 2s bands of N, O and F, is left out, so its count can be short.", "Energies are from the valence-band top, and states are counted down to −12 eV. A shell may have gaps between its marks, so its centre is a mean and needn't be a level. Weight in a distant band can pull a mark far out, and the centre too.", "The shares of the highest filled and the lowest empty state are means over any states that are degenerate with them. Those within 0.3 eV can differ, since a flatter band nearby can outweigh that state.", "The rest of the states lies in shells that aren't named, such as most elements' outer s, or in no orbital, as between the atoms. Most metals' empty p shells aren't projected on, so their neighbours' counts and shares take in part of that weight.", "The d shell of La is wide enough to take in part of the neighbours' states, so its weight in the filled states can be too high.", "The f shell of La is empty in the free atom, so its count is mixed in from other states, and its weight in the filled states depends much on the projection.", "r²SCAN puts the empty f levels of La too low, so their share of the lowest empty states can be too high.", "The remaining notes are on the crystal's structure and ground state.", "The gap in r²SCAN is typically 20 to 30% too narrow, by our tests."], "caution": "The crystal's structure or ground state is in some doubt; see the notes after the results.", "structure": {"cell": {"a": 12.264, "c": 7.205}, "sites": [["La", "18e", 0.4541, 0, 0.25], ["B", "18e", 0.1186, 0, 0.25], ["N", "18e", 0.2393, 0, 0.25], ["N", "18e", 0.8791, 0, 0.25]], "relaxed_in": "r²SCAN", "starting_structure": "a guess, made by putting other elements into another crystal's structure, and relaxing or resizing it with learned potentials"}, "values": {"filled_shells": {"La 5d": {"electrons_per_atom": 1.3, "centre_eV": -2.29, "lower_mark_eV": -5.1, "upper_mark_eV": -0.8}, "La 4f": {"electrons_per_atom": 0.2, "centre_eV": -1.54, "lower_mark_eV": -4.1, "upper_mark_eV": -0.4}, "B 2p": {"electrons_per_atom": 1.2, "centre_eV": -3.9, "lower_mark_eV": -6.1, "upper_mark_eV": -2.0}, "N 2p": {"electrons_per_atom": 4.0, "centre_eV": -2.41, "lower_mark_eV": -5.9, "upper_mark_eV": -0.5}}, "shares_within_0.3_eV_of_the_valence_band_top_percent": {"N 2p": 85, "La 5d": 4, "La 4f": 4, "B 2p": 1, "the rest": 6}, "shares_within_0.3_eV_of_the_conduction_band_bottom_percent": {"La 5d": 67, "B 2p": 13, "La 4f": 13, "N 2p": 5, "the rest": 2}, "shares_of_the_highest_filled_state_percent": {"N 2p": 89, "La 4f": 3, "La 5d": 2, "the rest": 6}, "shares_of_the_lowest_empty_state_percent": {"La 5d": 71, "B 2p": 14, "La 4f": 10, "N 2p": 4, "the rest": 2}}, "ground_state": {"method": "r²SCAN", "program": "our DFT code", "energy_above_hull_meV_per_atom": 16, "magnetic_order": "none"}, "notes_on_the_results": {"notes": ["The remaining notes are on the crystal's structure and ground state.", "The crystal lies 16 meV per atom above another structure of this formula, a measured one (COD 1510926) in space group P-1."]}, "run_times": {"this_property": ["Our DFT code, r²SCAN single point with density of states (24 atoms, 5×5×5 k-mesh, 10×10×10 k-mesh for the density of states): 29 s on 16 vCPUs (AMD EPYC)."]}}